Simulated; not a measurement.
{"formula": "NaInSnS4", "space_group": "I-4", "property": "point defect", "of": {"defect": "S vacancy"}, "method": {"name": "r²SCAN+rVV10 supercell at one k-point, searched from several starting structures in PBEsol, corrected for its size, and set against HSE06's band edges", "program": "VASP 6.6.1, with our DFT code for the band edges and the permittivity, and pydefect 0.10.1 for the correction", "known_error": "Seven anion vacancies' levels were 0.6 eV from measured ones on average; formation energies were 0.5 eV off for Schottky and Frenkel pairs, nearly all in halides, and a like calculation of neutral oxygen vacancies was 0.8 eV off."}, "notes": ["Charges from +2 to −2 were calculated, in a supercell of 56 atoms whose images lie 12.8 Å apart. There, at one mean-value k-point, away from Γ, VASP relaxed 14 defect structures with PBEsol, and then, with r²SCAN+rVV10, the best at each charge that the defect held. A relaxation stops, often at its first step in the second functional, once it is predicted to gain under 4 meV more in the first or 8 meV in the second, and that gain is counted. One that runs out of steps may have up to 50 meV left. The size correction (after Kumagai and Oba) uses a static permittivity of 7.5 to 9.8 by axis.", "The remaining notes are on the crystal's structure and ground state.", "The gap in r²SCAN+rVV10 is typically 20 to 30% too narrow, by our tests."], "caution": "Some of these results are doubtful; see the notes after them.", "structure": {"cell": {"a": 6.399, "c": 8.996}, "sites": [["Na", "2a", 0, 0, 0], ["In", "2c", 0, 0.5, 0.25], ["Sn", "2b", 0, 0, 0.5], ["S", "8g", 0.2242, 0.2227, 0.3563]], "relaxed_in": "r²SCAN+rVV10", "starting_structure": "a calculated one from the Alexandria database"}, "values": {"host_band_gap_eV": 3.17, "stable_charges": [2, 0, -1, -2], "transition_levels": [{"charges": "+2/0", "above_valence_band_eV": 1.15, "below_conduction_band_eV": 2.03}, {"charges": "0/-1", "above_valence_band_eV": 2.85, "below_conduction_band_eV": 0.33}, {"charges": "-1/-2", "above_valence_band_eV": 2.94, "below_conduction_band_eV": 0.23}], "formation_energy_with_fermi_level_at_valence_band_top_eV": {"+2": -1.35, "+1": 0.27, "0": 0.94, "-1": 3.79, "-2": 6.73}, "formation_energy_with_fermi_level_in_mid_gap_eV": 0.94, "growth_for_these_energies": {"favours_the_defect": "most", "chemical_potentials_from_elements_at_0_K_eV": {"S": -0.52}, "in_equilibrium_with": ["the phases into which the crystal would decompose, in its place", "solid SnS₂ from the Materials Project", "solid Sn₂S₃ from the Materials Project"]}, "opposite_growth": {"chemical_potentials_from_elements_at_0_K_eV": {"S": 0.0}, "in_equilibrium_with": ["the phases into which the crystal would decompose, in its place", "elemental S"], "adds_to_formation_energy_eV": 0.52}, "unpaired_electrons": {"+2": 0, "0": 0, "-1": 1, "-2": 0}, "capture_of_a_carrier": {"charge_before": 1, "captures": "hole", "zero_phonon_line_eV": 1.62, "relaxation_energy_eV": 0.79, "mean_phonon_energy_meV": 23, "huang_rhys_factor": null, "classical_barrier_to_nonradiative_capture_eV": 0.21, "emission_peak_if_radiative_eV": 0.82, "emission_width_at_300_K_eV": 0.49}}, "ground_state": {"method": "r²SCAN+rVV10", "program": "our DFT code", "energy_above_hull_meV_per_atom": 81, "magnetic_order": "none"}, "notes_on_the_results": {"notes": ["Aligned by the mean electrostatic potential, HSE06's valence-band top lies 0.39 eV below r²SCAN+rVV10's, and its conduction-band bottom 0.19 eV above r²SCAN+rVV10's, whose gap is 2.60 eV with the supercell's settings. These values leave out spin–orbit coupling, which hardly changes the ground state's gap. Unless it is said below, a deep level stays put while those edges move, so its depth changes by that edge's shift.", "The level (+2/0) takes more than one electron at once (negative U), and there the charge +1 lies 0.47 eV higher.", "At a charge of +2, one Sn atom nearby moves 1.4 Å away from the site, and then has 4 S at 2.35 to 2.68 Å. At a charge of 0, its nearest Sn (at first 2.40 Å away) moves about 0.25 Å inwards, its nearest In (at first 2.47 Å away) moves about 0.4 Å inwards, and its nearest Na (at first 2.82 Å away) moves about 0.15 Å outwards. At a charge of −1, with one unpaired electron and 61% of the atoms' spin on one In, one Sn and one S, its nearest Sn (at first 2.40 Å away) moves about 0.3 Å inwards, its nearest In (at first 2.47 Å away) moves about 0.35 Å inwards, and its nearest Na (at first 2.82 Å away) moves about 0.2 Å inwards. At a charge of −2, its nearest Sn (at first 2.40 Å away) moves about 0.3 Å inwards, its nearest In (at first 2.47 Å away) moves about 0.35 Å inwards, and its nearest Na (at first 2.82 Å away) moves about 0.2 Å inwards.", "These energies put the crystal 79 meV per atom above its competing phases of other formulas, so it is taken as level with them, which narrows the chemical potentials' range or fixes them.", "At a charge of +1 the defect can capture a hole from the valence-band top, which frees 1.62 eV. The atoms then move, by 11.0 amu^½ Å in mass-weighted distance, and give 0.79 eV to phonons, so the emission peaks at 0.82 eV. Of that relaxation, 0.12 eV is the correction for the cell's size, mostly for the ions' polarisation beyond it. The motion and its forces are only those within the cell. By the forces that set off that motion, the phonons' mean energy is 23 meV, and so the Huang–Rhys factor is 35. That makes the band 0.32 eV wide at half its height in the cold, and 0.49 eV at 300 K. The two states' parabolas cross 0.21 eV up, which is the classical barrier to capture without light. Any error in HSE06's gap passes into these energies. This capture is at the level (+2/+1), 1.62 eV above the valence-band top and 1.56 eV below the conduction-band bottom. That isn't among the levels above, since the state at a charge of +1 misses being stable by 0.47 eV where it comes nearest. In that state, with one unpaired electron and 57% of the atoms' spin on one Sn and one S, one Sn atom nearby moves 1.4 Å away from the site, and then has 3 S at 2.44 to 2.47 Å. Stiff modes rule the phonons' mean energy, and far softer ones the atoms' motion, so that Huang–Rhys factor can't be trusted. The hole is taken from its band's edge, though by this method it first traps itself in this crystal, by 0.33 eV, which would lower the zero-phonon line by as much. In our tests in GaN, this method's emission peaks were 0.15 to 0.9 eV too low.", "At a charge of 0 at least one starting structure didn't settle, or rearranged the whole cell, and is left out. That near the conduction-band bottom, and at so high a charge, (−1/−2) may not lie in the gap at all, given the error of the correction for the cell's size.", "With the Fermi level less than 0.67 eV above the valence-band top its energy is below zero, so it would form until it had pushed the Fermi level back. No growth is in equilibrium with so unstable a crystal. Its own atoms' chemical potentials are on average 0.08 eV higher than those that are used, and one element's may be many times that, which would shift the formation energies, but not the levels.", "The charge −1 is stable by only 0.05 eV, which is within this method's error, so it may not be stable at all. Only the nearest neighbours are listed, so longer bonds may be left out. HSE06 often makes so wide a gap too narrow, by a few tenths of an eV or, in the widest, by over 2 eV, so levels may lie further from one edge or both than is given, and one just inside the true gap may be missed. The edges' error also passes into the formation energies of charged states, and of those with a shallow or localised carrier.", "The remaining notes are on the crystal's structure and ground state.", "The crystal lies 81 meV per atom above another structure of this formula, one from our own calculations in space group P2/m."]}, "run_times": {"this_property": ["Our DFT code, r²SCAN single point, 2 runs (7 atoms): 8 s (4×4×4 k-mesh) and 12 s (192 k-points) on 4 vCPUs (Intel Xeon).", "Our DFT code, r²SCAN single point with band energies, 3 runs (7 atoms): from 6 s (4×4×4 k-mesh, bands at 3 k-points) to 17 s (4×4×4 k-mesh, bands at 75 k-points) on 4 vCPUs (Intel Xeon), summing to 31 s.", "Our DFT code, HSE06 single point with band energies (7 atoms, 4×4×4 k-mesh, bands at 2 k-points): 33 s on 16 vCPUs (Intel Xeon).", "Our DFT code, r²SCAN DFPT Γ-point phonons, permittivity and Born charges with their ground state (7 atoms, 75 k-points, further k-points of its own for the field's response): 21 s on 16 vCPUs (Intel Xeon).", "pydefect, finite-size charge corrections, 16 runs: 2 to 3 s each on 4 vCPUs, summing to 38 s.", "Its runs, timed or not, include those on the perfect crystal, and any on an element, but not those behind its hull of competing phases."]}}